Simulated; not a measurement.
{"formula": "NiCu", "space_group": "P6_3/mmc", "property": "altermagnetism and spin splitting", "method": {"name": "r²SCAN", "program": "dft", "known_error": "Its classing of a given order agreed with a second analysis for all 137 antiferromagnets in our tests, so it is as sure as the calculated order and structure."}, "caution": "The crystal's structure or ground state is in some doubt; see the notes after the results.", "structure": {"cell": {"a": 2.478, "c": 8.193}, "sites": [["Ni", "2c", "1/3", "2/3", 0.25], ["Cu", "2a", 0, 0, 0]], "relaxed_in": "r²SCAN", "starting_structure": "a calculated one from the Alexandria database"}, "values": {"is_altermagnet": false, "largest_spin_moment_within_a_sphere_μB": 0.43}, "ground_state": {"method": "r²SCAN", "program": "dft", "energy_above_hull_meV_per_atom": 49, "magnetic_order": "antiferromagnetic", "kind_of_order_is_decided_in_this_method": false}, "notes_on_the_results": {"notes": ["In the calculated order, spins are parallel out to 4.29 Å, and opposed in all of the Ni–Ni pairs at 4.34 Å and in none at 4.96 Å. The real crystal's pattern can be another.", "It isn't an altermagnet, since an inversion takes one spin's atoms to the other's, which makes the two spins' bands the same at every k-point. None of the orders that were searched is one.", "The remaining notes are on the crystal's structure and ground state.", "Another structure of this formula, one from the Materials Project in space group R-3m, lies 10 meV per atom below the crystal.", "The magnetic order is undecided, since the lowest states are too close to rank with confidence. DFT often gives a metal weak moments that the real one lacks, so this one's may not be real."]}}